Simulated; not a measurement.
{"material": "TiAl on BAs(110)", "family": "semiconductors under one contact", "design": {"semiconductor": "BAs", "face": "(110)", "contact": "TiAl"}, "name": "TiAl on BAs(110)", "semiconductor": "BAs", "semiconductor_face": "(110)", "contact": "TiAl", "contact_structure": "L1₀", "contact_space_group": "P4/mmm", "spin": "none, so any magnetic order is left out", "terminating_element": null, "segregated_element": null, "method": "Periodic cells of alternating semiconductor and contact, each with two interfaces and its own orientation of the contact, which takes the strain. The learned potential PET-MAD chose each cell's endings and arrangement. Our DFT code then relaxed all but the semiconductor's middle in r²SCAN (PAW, 480 eV). A barrier joins r²SCAN's Fermi level to the bulk's HSE06 band edges through the electrostatic potential in that middle, with spin–orbit coupling in the valence edge. It and the interface energy are means of the cell's two interfaces. The interface energy is against the bulk semiconductor and the strained contact, whose strain energy is the learned potential's, at the chemical potentials given, which are in the middle of any range that is left free, and against the pure element for any added atoms. That with no reservoir has each cell at the potentials that favour it least, of those that the two crystals allow. A relaxation has settled once its forces are under 0.12 eV/Å and the next step promises under 0.03 eV, or once they are under 0.35 eV/Å and two steps have gained under 0.03 eV.", "check_against_measurements": {"summary": "The calculated electron barriers were compared with 84 published values, for cleanly laid metals and a few silicides on 16 semiconductors, and their difference between two semiconductors under one contact was 0.42 eV off (root mean square), or 0.38 eV without two partly finished cases. Diamond, SiC, GaN and ZnO were then set aside, as their barriers had been 0.6 to 1.2 eV off in separate checks of changing the contact, and on the other eleven it was 0.30 eV off, against 0.58 eV for predicting none, with barriers that were 0.16 eV too low on average, and nearly 0.4 eV on ZnS, ZnTe and CdTe. The difference between two contacts on one III–V crystal was worse than predicting none, and so was that between two nitrides or other such compounds on Si or Ge. On Ge, counting a later comparison, six of the seven contacts that were calculated under 0.35 eV measure 0.49 to 0.60. The ordered alloys, InAs, GaSb, AlSb, AlP, BP, BAs, BeTe, CdSe, the polar faces of CdS, compound contacts on any of these but Si and Ge, hole barriers, interface energies and the effect of changing the face are unchecked.", "properties": {"electron barrier": {"bar": "missed, with an error in a change of 0.42 eV, against a bar of 0.40 and 1.50 for predicting no change, once two partly finished cases are counted", "least_change_taken_as_resolved": "0.45 eV"}}, "failed": {"a barrier's change between two contacts on one III–V crystal": "an error in a change of 0.22 eV, against a bar of 0.40 and 0.17 for predicting no change", "a barrier's change between two nitrides or other such compounds on Si or Ge": "an error in a change of 0.36 eV, against a bar of 0.40 and 0.26 for predicting no change"}}, "notes": ["arsenic's chemical potential is against its layers as r²SCAN relaxed them, which lie much further apart than in grey arsenic", "every interface is clean and at 0 K; the search lets the outer 3 to 4 Å of each crystal mix, which for a reactive metal can take up most or all of the contact, as that may be only 11 Å thick", "the search is short and can miss the lowest arrangement, and the barriers have no image lowering or band bending", "the k-mesh is shifted to leave out the zone's centre, so states at a band's very edge aren't sampled; a negative barrier means that the Fermi level lies in the band, and its size is rough", "VASP supplied the band edges' small steps from the k-mesh to the true extrema, and the spin–orbit shift"], "caution": "Some of these results are doubtful; see the notes after them.", "electron_barrier_eV": 0.96, "hole_barrier_eV": 0.8, "hse06_band_gap_eV": 1.76, "interface_energy_J_per_m2": 0.74, "interface_energy_with_no_reservoir_J_per_m2": 1.23, "values_are": "means over the cells", "cells_without_a_result": 0, "barrier_standard_error_eV": 0.07, "barrier_standard_error_is": "from the 0.14 eV by which such a contact's cells usually scatter", "chemical_potentials_against_the_elements_eV": {"B": -0.1, "As": -0.1, "Ti": -0.45, "Al": -0.45}, "cells": [{"contact_face": "(110)", "contact_strains_percent": [-1.7, -3.9], "area_angstrom2": 64.8, "formula": "Al24As47B51Ti30", "electron_barrier_eV": 1.01, "hole_barrier_eV": 0.75, "interface_energy_J_per_m2": 0.74, "rough_electron_barriers_at_the_semiconductors_upper_and_lower_faces_from_the_field_in_its_middle_eV": [1.07, 0.95], "k_mesh": [4, 4, 1], "largest_force_eV_per_angstrom": 0.136, "relaxation_settled": true, "thickest_mixed_layer_angstrom": 2.1, "contact_atoms": 54, "contact_atoms_over_3.6_angstrom_from_the_semiconductors": 29, "structure_from_the_learned_potential": {"lattice_angstrom": [[6.769, 4.786, 0.0], [-6.769, 4.786, 0.0], [-0.1, -0.207, 33.217]], "species": ["Ti", "Ti", "Ti", "Ti", "Ti", "Ti", "Al", "Al", "Al", "Al", "Al", "Al", "As", "Ti", "Ti", "Ti", "Ti", "Ti", "B", "B", "As", "Ti", "B", "B", "As", "B", "As", "As", "As", "B", "B", "As", "As", "B", "B", "As", "As", "B", "B", "As", "B", "As", "B", "As", "B", "As", "B", "As", "B", "As", "B", "As", "B", "As", "B", "As", "B", "As", "B", "As", "B", "As", "B", "As", "B", "As", "B", "As", "B", "As", "B", "As", "B", "As", "B", "As", "B", "As", "B", "As", "B", "As", "B", "As", "B", "As", "B", "As", "B", "As", "B", "As", "B", "As", "B", "B", "As", "B", "B", "As", "As", "As", "As", "B", "As", "As", "As", "B", "B", "B", "As", "B", "Ti", "B", "B", "B", "Ti", "Ti", "Ti", "B", "Ti", "Ti", "Al", "Al", "Al", "Al", "Al", "Al", "Ti", "Ti", "Ti", "Ti", "Ti", "Ti", "Al", "Al", "Al", "Al", "Al", "Al", "Ti", "Ti", "Ti", "Ti", "Ti", "Ti", "Al", "Al", "Al", "Al", "Al", "Al"], "cartesian_positions_angstrom": [[-2.479, 2.984, -13.767], [-4.716, 4.573, -13.733], [2.075, 4.617, -13.726], [-0.183, 6.222, -13.729], [-0.243, 1.368, -13.702], [-2.454, 7.799, -13.611], [-2.442, 5.286, -12.418], [1.919, 2.174, -12.399], [-0.215, 3.808, -12.415], [4.39, 5.455, -12.272], [2.08, 6.956, -12.238], [-0.142, 8.587, -12.22], [-2.87, 7.294, -10.968], [2.336, 4.564, -10.803], [-0.442, 6.235, -10.776], [-4.526, 4.64, -10.7], [-2.467, 2.955, -10.654], [-0.101, 1.195, -10.564], [1.638, 7.213, -10.104], [0.301, 8.352, -10.035], [0.047, 3.688, -9.947], [5.017, 3.584, -9.022], [0.27, 9.324, -8.604], [-3.344, 4.645, -8.59], [-1.894, 1.406, -8.573], [3.302, 4.85, -8.513], [-5.046, 5.929, -8.498], [1.682, 6.057, -8.397], [-1.717, 5.884, -8.397], [0.019, 4.844, -8.278], [1.694, 2.358, -6.797], [3.343, 3.608, -6.796], [-3.371, 3.605, -6.797], [-1.692, 7.205, -6.782], [-1.697, 2.388, -6.76], [0.022, 8.384, -6.756], [0.008, 3.55, -6.712], [1.726, 7.209, -6.707], [-3.379, 4.787, -5.088], [1.693, 5.98, -5.058], [-0.004, 0.026, -5.074], [-1.694, 5.989, -5.074], [0.004, 4.785, -5.058], [-1.698, 1.198, -5.082], [3.386, 4.792, -5.072], [-5.061, 5.978, -5.079], [-1.692, 7.18, -3.384], [-3.384, 3.59, -3.384], [1.692, 2.393, -3.384], [0.0, 8.376, -3.384], [1.692, 7.18, -3.384], [0.0, 3.59, -3.384], [-1.692, 2.393, -3.384], [3.384, 3.59, -3.384], [-6.769, 4.786, -1.692], [-1.692, 5.983, -1.692], [3.384, 4.786, -1.692], [-5.077, 5.983, -1.692], [-3.384, 4.786, -1.692], [1.692, 5.983, -1.692], [0.0, 4.786, -1.692], [-1.692, 1.197, -1.692], [1.692, 2.393, 0.0], [0.0, 8.376, 0.0], [-1.692, 2.393, 0.0], [3.384, 3.59, 0.0], [-1.692, 7.18, 0.0], [-3.384, 3.59, 0.0], [1.692, 7.18, 0.0], [0.0, 3.59, 0.0], [3.384, 4.786, 1.692], [-5.077, 5.983, 1.692], [0.0, 4.786, 1.692], [-1.692, 1.197, 1.692], [-6.769, 4.786, 1.692], [-1.692, 5.983, 1.692], [-3.384, 4.786, 1.692], [1.692, 5.983, 1.692], [-1.692, 2.393, 3.384], [3.384, 3.59, 3.384], [1.692, 7.18, 3.384], [0.0, 3.59, 3.384], [1.692, 2.393, 3.384], [0.0, 8.376, 3.384], [-1.692, 7.18, 3.384], [-3.384, 3.59, 3.384], [0.008, 4.8, 5.078], [-1.699, 1.207, 5.065], [-3.402, 4.795, 5.074], [1.702, 5.977, 5.079], [3.394, 4.773, 5.107], [-5.084, 5.983, 5.061], [-0.007, 0.002, 5.065], [-1.695, 5.971, 5.058], [-1.701, 2.48, 6.696], [1.692, 2.415, 6.725], [-0.008, 8.356, 6.74], [-1.674, 7.131, 6.753], [1.685, 7.174, 6.766], [0.017, 3.614, 6.777], [-3.428, 3.619, 6.8], [3.413, 3.554, 6.83], [-1.731, 1.327, 8.371], [-0.079, 0.053, 8.359], [1.651, 1.24, 8.428], [-1.701, 5.881, 8.443], [1.73, 5.979, 8.499], [3.454, 4.743, 8.545], [-3.478, 4.791, 8.545], [0.003, 4.606, 8.643], [-0.691, 8.51, 10.003], [0.095, 3.546, 10.035], [-2.318, 3.518, 10.055], [1.401, 2.373, 10.142], [4.187, 4.592, 10.217], [2.307, 6.978, 10.219], [-2.977, 7.101, 10.276], [-0.2, 6.045, 10.722], [-4.933, 4.494, 10.794], [3.743, 6.249, 10.8], [-0.699, 1.415, 10.854], [2.091, 4.497, 10.876], [-2.578, 5.222, 12.219], [-0.308, 3.701, 12.23], [1.886, 2.015, 12.29], [1.938, 6.85, 12.343], [-0.283, 8.397, 12.511], [4.21, 5.039, 12.514], [-2.535, 2.79, 13.579], [-2.592, 7.514, 13.76], [-0.302, 1.23, 13.76], [-0.301, 5.986, 13.76], [-4.792, 4.414, 13.788], [1.925, 4.387, 13.809], [1.947, 2.0, 15.217], [4.21, 5.183, 15.198], [-2.556, 5.172, 15.171], [-0.312, 8.379, 15.217], [-0.326, 3.59, 15.179], [1.967, 6.799, 15.169], [-4.807, 4.4, 16.642], [-2.567, 7.57, 16.652], [-2.563, 2.798, 16.577], [-0.307, 5.978, 16.612], [-0.306, 1.195, 16.638], [1.948, 4.391, 16.627], [1.949, 1.998, 18.085], [4.209, 5.185, 18.062], [-2.555, 5.192, 18.062], [-0.31, 8.376, 18.066], [-0.312, 3.586, 18.046], [1.954, 6.785, 18.029]]}, "structure_relaxed_in_r2scan": {"lattice_angstrom": [[6.769, 4.786, 0.0], [-6.769, 4.786, 0.0], [-0.151, -0.16, 33.229]], "species": ["Ti", "Ti", "Ti", "Ti", "Ti", "Ti", "Al", "Al", "Al", "Al", "Al", "Al", "As", "Ti", "Ti", "Ti", "Ti", "Ti", "B", "B", "As", "Ti", "B", "B", "As", "B", "As", "As", "As", "B", "B", "As", "As", "B", "B", "As", "As", "B", "B", "As", "B", "As", "B", "As", "B", "As", "B", "As", "B", "As", "B", "As", "B", "As", "B", "As", "B", "As", "B", "As", "B", "As", "B", "As", "B", "As", "B", "As", "B", "As", "B", "As", "B", "As", "B", "As", "B", "As", "B", "As", "B", "As", "B", "As", "B", "As", "B", "As", "B", "As", "B", "As", "B", "As", "B", "B", "As", "B", "B", "As", "As", "As", "As", "B", "As", "As", "As", "B", "B", "B", "As", "B", "Ti", "B", "B", "B", "Ti", "Ti", "Ti", "B", "Ti", "Ti", "Al", "Al", "Al", "Al", "Al", "Al", "Ti", "Ti", "Ti", "Ti", "Ti", "Ti", "Al", "Al", "Al", "Al", "Al", "Al", "Ti", "Ti", "Ti", "Ti", "Ti", "Ti", "Al", "Al", "Al", "Al", "Al", "Al"], "cartesian_positions_angstrom": [[-2.444, 2.911, -13.78], [-4.676, 4.515, -13.738], [2.13, 4.578, -13.774], [-0.138, 6.199, -13.78], [-0.225, 1.303, -13.694], [-2.403, 7.76, -13.712], [-2.422, 5.248, -12.416], [1.959, 2.107, -12.352], [-0.157, 3.805, -12.438], [4.421, 5.385, -12.229], [2.089, 6.901, -12.257], [-0.111, 8.56, -12.235], [-2.699, 7.52, -11.223], [2.316, 4.587, -10.768], [-0.423, 6.226, -10.807], [-4.5, 4.539, -10.684], [-2.484, 2.887, -10.665], [-0.094, 1.146, -10.539], [1.633, 7.136, -10.128], [0.335, 8.338, -10.048], [0.04, 3.688, -9.976], [5.02, 3.639, -9.154], [0.256, 9.326, -8.598], [-3.328, 4.626, -8.608], [-1.93, 1.428, -8.571], [3.282, 4.822, -8.482], [-5.05, 5.951, -8.533], [1.667, 6.028, -8.387], [-1.735, 5.923, -8.402], [-0.013, 4.844, -8.293], [1.686, 2.36, -6.792], [3.348, 3.592, -6.784], [-3.376, 3.6, -6.794], [-1.704, 7.187, -6.757], [-1.696, 2.384, -6.752], [0.015, 8.38, -6.766], [-0.002, 3.56, -6.72], [1.715, 7.205, -6.714], [-3.383, 4.789, -5.088], [1.694, 5.981, -5.06], [-0.003, 0.015, -5.08], [-1.694, 5.987, -5.066], [0.004, 4.784, -5.059], [-1.696, 1.193, -5.079], [3.384, 4.786, -5.076], [-5.071, 5.979, -5.083], [-1.692, 7.18, -3.384], [-3.384, 3.59, -3.384], [1.692, 2.393, -3.384], [0.0, 8.376, -3.384], [1.692, 7.18, -3.384], [0.0, 3.59, -3.384], [-1.692, 2.393, -3.384], [3.384, 3.59, -3.384], [-6.769, 4.786, -1.692], [-1.692, 5.983, -1.692], [3.384, 4.786, -1.692], [-5.077, 5.983, -1.692], [-3.384, 4.786, -1.692], [1.692, 5.983, -1.692], [0.0, 4.786, -1.692], [-1.692, 1.197, -1.692], [1.692, 2.393, 0.0], [0.0, 8.376, 0.0], [-1.692, 2.393, 0.0], [3.384, 3.59, 0.0], [-1.692, 7.18, 0.0], [-3.384, 3.59, 0.0], [1.692, 7.18, 0.0], [0.0, 3.59, 0.0], [3.384, 4.786, 1.692], [-5.077, 5.983, 1.692], [0.0, 4.786, 1.692], [-1.692, 1.197, 1.692], [-6.769, 4.786, 1.692], [-1.692, 5.983, 1.692], [-3.384, 4.786, 1.692], [1.692, 5.983, 1.692], [-1.692, 2.393, 3.384], [3.384, 3.59, 3.384], [1.692, 7.18, 3.384], [0.0, 3.59, 3.384], [1.692, 2.393, 3.384], [0.0, 8.376, 3.384], [-1.692, 7.18, 3.384], [-3.384, 3.59, 3.384], [0.007, 4.794, 5.082], [-1.693, 1.204, 5.061], [-3.402, 4.792, 5.07], [1.696, 5.974, 5.082], [3.393, 4.776, 5.108], [-5.08, 5.989, 5.065], [-0.003, 0.003, 5.063], [-1.694, 5.971, 5.066], [-1.698, 2.475, 6.678], [1.698, 2.413, 6.738], [-0.011, 8.36, 6.742], [-1.676, 7.129, 6.761], [1.683, 7.17, 6.765], [0.018, 3.618, 6.791], [-3.423, 3.608, 6.772], [3.415, 3.562, 6.837], [-1.714, 1.344, 8.359], [-0.063, 0.074, 8.341], [1.687, 1.217, 8.422], [-1.75, 5.89, 8.463], [1.752, 5.997, 8.509], [3.461, 4.763, 8.555], [-3.475, 4.722, 8.533], [-0.041, 4.599, 8.65], [-0.626, 8.512, 10.006], [0.104, 3.537, 10.039], [-2.301, 3.505, 10.127], [1.459, 2.361, 10.142], [4.232, 4.622, 10.238], [2.366, 6.98, 10.236], [-2.896, 7.161, 10.388], [-0.152, 6.034, 10.69], [-4.895, 4.478, 10.757], [3.778, 6.242, 10.842], [-0.663, 1.416, 10.862], [2.123, 4.497, 10.819], [-2.57, 5.214, 12.227], [-0.283, 3.698, 12.23], [1.894, 2.004, 12.281], [1.934, 6.83, 12.343], [-0.271, 8.404, 12.51], [4.231, 5.012, 12.532], [-2.522, 2.792, 13.55], [-2.606, 7.488, 13.767], [-0.286, 1.239, 13.774], [-0.325, 5.986, 13.747], [-4.772, 4.416, 13.786], [1.926, 4.387, 13.793], [1.946, 1.989, 15.232], [4.205, 5.189, 15.202], [-2.558, 5.167, 15.186], [-0.307, 8.388, 15.209], [-0.328, 3.597, 15.177], [1.965, 6.792, 15.159], [-4.817, 4.394, 16.65], [-2.576, 7.567, 16.661], [-2.559, 2.816, 16.581], [-0.318, 5.972, 16.602], [-0.314, 1.202, 16.652], [1.94, 4.378, 16.63], [1.939, 1.991, 18.097], [4.203, 5.192, 18.029], [-2.564, 5.178, 18.066], [-0.309, 8.384, 18.041], [-0.32, 3.59, 18.059], [1.955, 6.781, 18.012]]}}, {"contact_face": "(001)", "contact_strains_percent": [4.3, -1.7], "area_angstrom2": 48.6, "formula": "Al18As33B35Ti24", "electron_barrier_eV": 0.83, "hole_barrier_eV": 0.93, "interface_energy_J_per_m2": 0.7, "k_mesh": [4, 4, 1], "largest_force_eV_per_angstrom": 0.1, "relaxation_settled": true, "thickest_mixed_layer_angstrom": 0.4, "contact_atoms": 42, "contact_atoms_over_3.6_angstrom_from_the_semiconductors": 28, "structure_from_the_learned_potential": {"lattice_angstrom": [[3.384, 4.786, 0.0], [-6.769, 4.786, 0.0], [-2.277, 1.573, 32.817]], "species": ["Al", "Al", "Al", "Al", "Al", "Al", "Ti", "Ti", "Ti", "Ti", "Ti", "B", "Ti", "B", "As", "B", "B", "As", "As", "As", "As", "B", "As", "B", "B", "B", "As", "B", "As", "B", "As", "B", "As", "B", "As", "B", "As", "B", "As", "B", "As", "B", "As", "B", "As", "B", "As", "B", "As", "B", "As", "B", "As", "B", "As", "B", "As", "B", "As", "B", "As", "B", "As", "B", "As", "B", "As", "B", "B", "As", "B", "As", "As", "As", "As", "B", "B", "As", "B", "Ti", "B", "Ti", "Ti", "Ti", "Ti", "Ti", "Al", "Al", "Al", "Al", "Al", "Al", "Ti", "Ti", "Ti", "Ti", "Ti", "Ti", "Al", "Al", "Al", "Al", "Al", "Al", "Ti", "Ti", "Ti", "Ti", "Ti", "Ti"], "cartesian_positions_angstrom": [[1.207, 5.163, -12.521], [-1.242, 6.785, -12.506], [-5.074, 5.998, -12.394], [-0.584, 2.92, -12.35], [-2.837, 4.291, -12.342], [-3.386, 8.398, -12.293], [-0.236, 0.981, -10.505], [-3.194, 6.225, -10.45], [0.018, 5.988, -10.374], [1.225, 3.406, -10.31], [-4.613, 3.683, -10.28], [-3.388, 8.408, -10.074], [-1.729, 3.554, -9.624], [-3.333, 9.346, -8.604], [-5.116, 6.066, -8.556], [-3.391, 4.82, -8.521], [0.002, 4.703, -8.477], [-1.64, 6.082, -8.427], [1.672, 5.951, -8.421], [-3.389, 3.639, -6.787], [-3.386, 8.353, -6.787], [1.688, 2.373, -6.772], [0.011, 3.585, -6.767], [-1.691, 2.422, -6.748], [-1.681, 7.205, -6.705], [-3.374, 4.81, -5.066], [-1.68, 5.989, -5.052], [-0.004, -0.002, -5.096], [-5.082, 5.978, -5.077], [0.0, 4.796, -5.064], [-1.694, 1.199, -5.065], [-1.692, 7.18, -3.384], [-3.384, 3.59, -3.384], [-5.077, 7.18, -3.384], [-3.384, 8.376, -3.384], [-1.692, 2.393, -3.384], [0.0, 3.59, -3.384], [-3.384, 4.786, -1.692], [-1.692, 5.983, -1.692], [-6.769, 4.786, -1.692], [-5.077, 5.983, -1.692], [0.0, 4.786, -1.692], [-1.692, 1.197, -1.692], [-1.692, 7.18, 0.0], [-3.384, 3.59, 0.0], [1.692, 2.393, 0.0], [-3.384, 8.376, 0.0], [-1.692, 2.393, 0.0], [0.0, 3.59, 0.0], [-3.384, 4.786, 1.692], [-1.692, 5.983, 1.692], [0.0, 0.0, 1.692], [-5.077, 5.983, 1.692], [0.0, 4.786, 1.692], [1.692, 5.983, 1.692], [-1.692, 7.18, 3.384], [-3.384, 3.59, 3.384], [-5.077, 7.18, 3.384], [-3.384, 8.376, 3.384], [-1.692, 2.393, 3.384], [0.0, 3.59, 3.384], [-3.378, 4.809, 5.067], [-1.684, 5.989, 5.053], [-0.008, -0.005, 5.097], [-5.086, 5.977, 5.076], [-0.004, 4.796, 5.064], [-1.697, 1.198, 5.062], [-1.686, 7.202, 6.708], [-1.696, 2.42, 6.744], [0.005, 3.584, 6.766], [1.681, 2.369, 6.773], [-3.392, 8.349, 6.786], [-3.394, 3.635, 6.786], [1.666, 5.948, 8.415], [-1.647, 6.079, 8.432], [-0.006, 4.703, 8.479], [-3.403, 4.816, 8.521], [-5.128, 6.061, 8.556], [-3.351, 9.345, 8.601], [-1.738, 3.557, 9.622], [-3.412, 8.402, 10.072], [-4.635, 3.679, 10.275], [1.203, 3.409, 10.306], [0.032, 6.015, 10.375], [-3.214, 6.216, 10.449], [-0.246, 0.974, 10.505], [-3.405, 8.385, 12.288], [-2.863, 4.267, 12.338], [-0.607, 2.902, 12.353], [-5.092, 5.974, 12.396], [-1.269, 6.757, 12.502], [1.18, 5.144, 12.523], [-0.27, 0.802, 14.374], [-4.84, 3.965, 14.418], [-2.568, 2.386, 14.39], [1.394, 3.19, 14.418], [-3.173, 6.356, 14.378], [-0.896, 4.762, 14.409], [-0.596, 2.778, 16.397], [-5.114, 5.968, 16.417], [-2.858, 4.37, 16.411], [1.106, 5.186, 16.398], [-3.422, 8.358, 16.418], [-1.161, 6.769, 16.41], [-0.325, 0.777, 18.405], [-4.822, 3.977, 18.419], [-2.526, 2.397, 18.447], [1.342, 3.167, 18.435], [-3.151, 6.353, 18.419], [-0.863, 4.784, 18.394]]}, "structure_relaxed_in_r2scan": {"lattice_angstrom": [[3.384, 4.786, 0.0], [-6.769, 4.786, 0.0], [-2.275, 1.591, 32.82]], "species": ["Al", "Al", "Al", "Al", "Al", "Al", "Ti", "Ti", "Ti", "Ti", "Ti", "B", "Ti", "B", "As", "B", "B", "As", "As", "As", "As", "B", "As", "B", "B", "B", "As", "B", "As", "B", "As", "B", "As", "B", "As", "B", "As", "B", "As", "B", "As", "B", "As", "B", "As", "B", "As", "B", "As", "B", "As", "B", "As", "B", "As", "B", "As", "B", "As", "B", "As", "B", "As", "B", "As", "B", "As", "B", "B", "As", "B", "As", "As", "As", "As", "B", "B", "As", "B", "Ti", "B", "Ti", "Ti", "Ti", "Ti", "Ti", "Al", "Al", "Al", "Al", "Al", "Al", "Ti", "Ti", "Ti", "Ti", "Ti", "Ti", "Al", "Al", "Al", "Al", "Al", "Al", "Ti", "Ti", "Ti", "Ti", "Ti", "Ti"], "cartesian_positions_angstrom": [[1.212, 5.158, -12.524], [-1.233, 6.788, -12.515], [-5.076, 5.962, -12.396], [-0.585, 2.866, -12.372], [-2.826, 4.297, -12.336], [-3.379, 8.385, -12.305], [-0.234, 0.981, -10.48], [-3.216, 6.22, -10.414], [0.025, 6.001, -10.378], [1.216, 3.376, -10.332], [-4.615, 3.698, -10.28], [-3.389, 8.373, -10.063], [-1.691, 3.57, -9.709], [-3.324, 9.331, -8.614], [-5.139, 6.079, -8.563], [-3.386, 4.801, -8.517], [0.019, 4.672, -8.48], [-1.626, 6.084, -8.446], [1.667, 5.981, -8.437], [-3.389, 3.642, -6.78], [-3.388, 8.348, -6.8], [1.678, 2.368, -6.764], [0.005, 3.584, -6.754], [-1.696, 2.41, -6.746], [-1.674, 7.196, -6.714], [-3.381, 4.8, -5.064], [-1.684, 5.988, -5.056], [-0.007, -0.006, -5.097], [-5.081, 5.977, -5.076], [-0.0, 4.791, -5.064], [-1.697, 1.2, -5.07], [-1.692, 7.18, -3.384], [-3.384, 3.59, -3.384], [-5.077, 7.18, -3.384], [-3.384, 8.376, -3.384], [-1.692, 2.393, -3.384], [0.0, 3.59, -3.384], [-3.384, 4.786, -1.692], [-1.692, 5.983, -1.692], [-6.769, 4.786, -1.692], [-5.077, 5.983, -1.692], [0.0, 4.786, -1.692], [-1.692, 1.197, -1.692], [-1.692, 7.18, 0.0], [-3.384, 3.59, 0.0], [1.692, 2.393, 0.0], [-3.384, 8.376, 0.0], [-1.692, 2.393, 0.0], [0.0, 3.59, 0.0], [-3.384, 4.786, 1.692], [-1.692, 5.983, 1.692], [0.0, 0.0, 1.692], [-5.077, 5.983, 1.692], [0.0, 4.786, 1.692], [1.692, 5.983, 1.692], [-1.692, 7.18, 3.384], [-3.384, 3.59, 3.384], [-5.077, 7.18, 3.384], [-3.384, 8.376, 3.384], [-1.692, 2.393, 3.384], [0.0, 3.59, 3.384], [-3.384, 4.798, 5.064], [-1.688, 5.987, 5.055], [-0.01, -0.006, 5.097], [-5.085, 5.976, 5.075], [-0.004, 4.79, 5.063], [-1.701, 1.199, 5.071], [-1.681, 7.195, 6.712], [-1.703, 2.408, 6.747], [-0.003, 3.582, 6.752], [1.67, 2.365, 6.763], [-3.396, 8.345, 6.798], [-3.396, 3.641, 6.78], [1.655, 5.977, 8.439], [-1.64, 6.08, 8.442], [0.007, 4.667, 8.478], [-3.395, 4.799, 8.516], [-5.15, 6.073, 8.56], [-3.339, 9.328, 8.612], [-1.7, 3.557, 9.719], [-3.4, 8.369, 10.06], [-4.626, 3.69, 10.275], [1.206, 3.375, 10.327], [-0.001, 5.981, 10.378], [-3.233, 6.216, 10.412], [-0.24, 0.979, 10.479], [-3.398, 8.377, 12.303], [-2.836, 4.299, 12.338], [-0.588, 2.874, 12.368], [-5.093, 5.963, 12.396], [-1.246, 6.792, 12.518], [1.203, 5.156, 12.52], [-0.264, 0.797, 14.369], [-4.835, 3.958, 14.42], [-2.54, 2.4, 14.396], [1.409, 3.187, 14.394], [-3.165, 6.355, 14.38], [-0.882, 4.772, 14.405], [-0.579, 2.784, 16.402], [-5.105, 5.974, 16.414], [-2.843, 4.377, 16.413], [1.108, 5.181, 16.406], [-3.414, 8.352, 16.413], [-1.149, 6.766, 16.41], [-0.321, 0.776, 18.419], [-4.807, 3.99, 18.41], [-2.522, 2.392, 18.443], [1.352, 3.166, 18.451], [-3.145, 6.354, 18.422], [-0.849, 4.789, 18.41]]}}, {"contact_face": "(001)", "contact_strains_percent": [6.7, -3.9], "area_angstrom2": 64.8, "formula": "Al24As52B51Ti33", "electron_barrier_eV": 0.97, "hole_barrier_eV": 0.79, "interface_energy_J_per_m2": 0.68, "rough_electron_barriers_at_the_semiconductors_upper_and_lower_faces_from_the_field_in_its_middle_eV": [1.14, 0.8], "k_mesh": [6, 2, 1], "largest_force_eV_per_angstrom": 0.082, "relaxation_settled": true, "thickest_mixed_layer_angstrom": 3.7, "contact_atoms": 57, "contact_atoms_over_3.6_angstrom_from_the_semiconductors": 34, "structure_from_the_learned_potential": {"lattice_angstrom": [[3.384, 4.786, 0.0], [-10.154, 4.786, 0.0], [3.814, -4.013, 36.227]], "species": ["Al", "Al", "Al", "Al", "Al", "Al", "Al", "Al", "B", "Ti", "Ti", "Ti", "Ti", "Ti", "B", "Ti", "Ti", "As", "Ti", "As", "As", "B", "As", "Ti", "As", "As", "B", "As", "B", "As", "B", "B", "B", "As", "B", "B", "As", "As", "B", "As", "B", "As", "As", "B", "B", "As", "As", "B", "B", "As", "B", "As", "B", "As", "B", "As", "B", "As", "B", "As", "B", "As", "B", "As", "B", "As", "B", "As", "B", "As", "B", "As", "B", "As", "B", "As", "B", "As", "B", "As", "B", "As", "B", "As", "B", "As", "B", "As", "B", "As", "B", "As", "B", "As", "B", "As", "B", "As", "B", "As", "B", "As", "B", "As", "B", "B", "As", "B", "B", "As", "As", "As", "As", "As", "B", "As", "B", "As", "B", "Ti", "Ti", "B", "Ti", "Ti", "Ti", "Ti", "Ti", "Ti", "Al", "Al", "Al", "Al", "Al", "Al", "Al", "Al", "Ti", "Ti", "Ti", "Ti", "Ti", "Ti", "Ti", "Ti", "Al", "Al", "Al", "Al", "Al", "Al", "Al", "Al", "Ti", "Ti", "Ti", "Ti", "Ti", "Ti", "Ti", "Ti"], "cartesian_positions_angstrom": [[-8.715, 5.654, -15.985], [-1.358, 6.715, -15.974], [-5.077, 5.911, -15.978], [1.088, 4.922, -15.95], [-6.804, 3.718, -15.93], [-6.973, 7.982, -15.914], [-0.702, 2.644, -15.743], [-2.851, 4.257, -15.711], [-5.109, 8.796, -14.361], [-3.359, 6.477, -13.987], [-4.814, 3.757, -13.928], [0.188, 6.276, -13.894], [-6.944, 5.815, -13.867], [-0.145, 0.711, -13.861], [-6.591, 8.122, -13.848], [1.315, 3.399, -13.694], [-2.155, 3.917, -12.721], [-4.917, 5.634, -12.252], [-5.159, 8.257, -12.121], [-1.649, 6.373, -12.071], [-8.692, 6.139, -12.04], [-0.098, 4.803, -12.033], [-1.736, 1.214, -11.898], [-6.69, 5.915, -10.578], [-3.334, 3.629, -10.239], [-0.045, 3.666, -10.237], [1.65, 2.459, -10.204], [-6.792, 8.51, -10.163], [-5.006, 2.398, -10.156], [-6.752, 3.468, -10.126], [-1.69, 2.383, -10.138], [-5.106, 7.259, -9.94], [-3.321, 4.766, -8.496], [-1.662, 5.987, -8.489], [0.0, 4.803, -8.476], [-6.782, 4.781, -8.456], [-8.513, 6.01, -8.449], [-1.696, 1.206, -8.446], [3.358, 4.799, -8.416], [-5.027, 5.932, -8.397], [-5.063, 2.398, -6.791], [-0.003, 3.596, -6.785], [-3.37, 3.593, -6.779], [-1.691, 2.396, -6.764], [1.696, 2.414, -6.754], [-6.769, 3.583, -6.757], [-6.767, 8.378, -6.751], [-5.082, 7.182, -6.737], [-6.769, 4.788, -5.073], [-5.072, 5.975, -5.06], [-3.378, 4.785, -5.082], [-1.69, 5.989, -5.086], [-0.002, 0.001, -5.067], [-8.462, 5.981, -5.073], [0.001, 4.79, -5.082], [-1.691, 1.199, -5.076], [-5.077, 7.18, -3.384], [-6.769, 3.59, -3.384], [-1.692, 7.18, -3.384], [-3.384, 3.59, -3.384], [-8.461, 7.18, -3.384], [-6.769, 8.376, -3.384], [-1.692, 2.393, -3.384], [0.0, 3.59, -3.384], [-6.769, 4.786, -1.692], [-5.077, 5.983, -1.692], [-3.384, 4.786, -1.692], [-1.692, 5.983, -1.692], [-10.154, 4.786, -1.692], [-8.461, 5.983, -1.692], [0.0, 4.786, -1.692], [-1.692, 1.197, -1.692], [-5.077, 7.18, 0.0], [-6.769, 3.59, 0.0], [-5.077, 2.393, 0.0], [-3.384, 3.59, 0.0], [1.692, 2.393, 0.0], [-6.769, 8.376, 0.0], [-1.692, 2.393, 0.0], [0.0, 3.59, 0.0], [-6.769, 4.786, 1.692], [-5.077, 5.983, 1.692], [-3.384, 4.786, 1.692], [-1.692, 5.983, 1.692], [0.0, 0.0, 1.692], [-8.461, 5.983, 1.692], [0.0, 4.786, 1.692], [-1.692, 1.197, 1.692], [-5.077, 7.18, 3.384], [-6.769, 3.59, 3.384], [-5.077, 2.393, 3.384], [-3.384, 3.59, 3.384], [-8.461, 7.18, 3.384], [-6.769, 8.376, 3.384], [-1.692, 2.393, 3.384], [0.0, 3.59, 3.384], [-6.781, 4.768, 5.081], [-5.095, 5.967, 5.061], [-3.384, 4.807, 5.076], [-1.676, 5.984, 5.076], [-0.018, 0.029, 5.06], [-8.46, 5.97, 5.038], [0.016, 4.792, 5.105], [-1.703, 1.216, 5.066], [-1.674, 2.449, 6.709], [1.678, 2.404, 6.696], [-6.781, 3.526, 6.755], [-5.054, 2.4, 6.753], [-5.11, 7.145, 6.751], [-6.786, 8.383, 6.753], [-3.375, 3.648, 6.797], [0.016, 3.628, 6.856], [-8.489, 5.925, 8.332], [-1.629, 1.398, 8.461], [3.349, 4.781, 8.476], [-5.204, 6.038, 8.513], [-6.809, 4.53, 8.535], [-1.662, 6.154, 8.551], [-3.358, 4.81, 8.536], [1.53, 3.672, 9.232], [-1.543, 3.798, 9.955], [-6.98, 3.566, 10.002], [-4.83, 3.648, 10.127], [-5.723, 8.183, 10.208], [0.152, 1.512, 10.314], [0.165, 6.228, 10.334], [-3.451, 6.148, 10.385], [-7.088, 5.697, 10.423], [0.35, 4.217, 12.098], [-6.96, 3.459, 12.199], [-7.578, 7.595, 12.208], [-3.246, 3.918, 12.289], [-1.584, 6.277, 12.328], [-5.291, 5.789, 12.335], [-1.354, 2.063, 12.36], [-9.135, 5.051, 12.403], [-5.148, 3.658, 14.336], [-7.231, 5.442, 14.275], [0.695, 2.365, 14.234], [-1.419, 4.168, 14.347], [-3.454, 6.07, 14.282], [-5.577, 7.844, 14.282], [2.365, 4.733, 14.264], [-3.13, 1.76, 14.297], [-1.589, 6.331, 16.305], [-3.694, 8.143, 16.33], [-9.211, 5.085, 16.295], [-1.194, 2.048, 16.272], [-3.29, 3.928, 16.303], [-5.373, 5.765, 16.333], [-7.523, 7.47, 16.311], [0.507, 4.453, 16.282], [-5.149, 3.691, 18.318], [-7.317, 5.409, 18.374], [0.65, 2.332, 18.328], [-1.382, 4.183, 18.22], [-3.421, 6.068, 18.324], [-5.593, 7.815, 18.415], [2.388, 4.724, 18.284], [-3.073, 1.808, 18.29]]}, "structure_relaxed_in_r2scan": {"lattice_angstrom": [[3.384, 4.786, 0.0], [-10.154, 4.786, 0.0], [3.797, -4.057, 36.318]], "species": ["Al", "Al", "Al", "Al", "Al", "Al", "Al", "Al", "B", "Ti", "Ti", "Ti", "Ti", "Ti", "B", "Ti", "Ti", "As", "Ti", "As", "As", "B", "As", "Ti", "As", "As", "B", "As", "B", "As", "B", "B", "B", "As", "B", "B", "As", "As", "B", "As", "B", "As", "As", "B", "B", "As", "As", "B", "B", "As", "B", "As", "B", "As", "B", "As", "B", "As", "B", "As", "B", "As", "B", "As", "B", "As", "B", "As", "B", "As", "B", "As", "B", "As", "B", "As", "B", "As", "B", "As", "B", "As", "B", "As", "B", "As", "B", "As", "B", "As", "B", "As", "B", "As", "B", "As", "B", "As", "B", "As", "B", "As", "B", "As", "B", "B", "As", "B", "B", "As", "As", "As", "As", "As", "B", "As", "B", "As", "B", "Ti", "Ti", "B", "Ti", "Ti", "Ti", "Ti", "Ti", "Ti", "Al", "Al", "Al", "Al", "Al", "Al", "Al", "Al", "Ti", "Ti", "Ti", "Ti", "Ti", "Ti", "Ti", "Ti", "Al", "Al", "Al", "Al", "Al", "Al", "Al", "Al", "Ti", "Ti", "Ti", "Ti", "Ti", "Ti", "Ti", "Ti"], "cartesian_positions_angstrom": [[-8.729, 5.666, -15.992], [-1.303, 6.786, -16.009], [-5.046, 5.974, -15.992], [1.086, 4.977, -15.982], [-6.769, 3.764, -15.94], [-6.984, 8.01, -15.962], [-0.707, 2.652, -15.767], [-2.803, 4.353, -15.765], [-5.098, 8.786, -14.348], [-3.312, 6.536, -13.988], [-4.738, 3.83, -13.949], [0.118, 6.235, -13.87], [-6.956, 5.83, -13.846], [-0.185, 0.726, -13.856], [-6.633, 8.134, -13.868], [1.284, 3.386, -13.762], [-2.04, 3.859, -12.738], [-4.928, 5.701, -12.281], [-5.167, 8.3, -12.152], [-1.692, 6.352, -12.05], [-8.731, 6.162, -12.065], [-0.091, 4.784, -11.982], [-1.749, 1.186, -11.898], [-6.717, 5.947, -10.634], [-3.338, 3.611, -10.248], [-0.054, 3.632, -10.202], [1.633, 2.447, -10.169], [-6.796, 8.518, -10.161], [-5.017, 2.384, -10.159], [-6.752, 3.487, -10.124], [-1.703, 2.354, -10.129], [-5.115, 7.256, -9.946], [-3.337, 4.753, -8.497], [-1.674, 5.976, -8.481], [-0.005, 4.785, -8.463], [-6.786, 4.772, -8.442], [-8.515, 5.993, -8.44], [-1.7, 1.194, -8.44], [3.353, 4.784, -8.402], [-5.035, 5.937, -8.406], [-5.071, 2.39, -6.786], [-0.005, 3.587, -6.775], [-3.376, 3.588, -6.783], [-1.698, 2.388, -6.76], [1.691, 2.398, -6.75], [-6.773, 3.582, -6.756], [-6.77, 8.367, -6.745], [-5.083, 7.172, -6.739], [-6.772, 4.784, -5.071], [-5.074, 5.975, -5.061], [-3.384, 4.78, -5.083], [-1.694, 5.986, -5.083], [-0.003, -0.004, -5.066], [-8.464, 5.979, -5.07], [-0.003, 4.785, -5.08], [-1.693, 1.196, -5.072], [-5.077, 7.18, -3.384], [-6.769, 3.59, -3.384], [-1.692, 7.18, -3.384], [-3.384, 3.59, -3.384], [-8.461, 7.18, -3.384], [-6.769, 8.376, -3.384], [-1.692, 2.393, -3.384], [0.0, 3.59, -3.384], [-6.769, 4.786, -1.692], [-5.077, 5.983, -1.692], [-3.384, 4.786, -1.692], [-1.692, 5.983, -1.692], [-10.154, 4.786, -1.692], [-8.461, 5.983, -1.692], [0.0, 4.786, -1.692], [-1.692, 1.197, -1.692], [-5.077, 7.18, 0.0], [-6.769, 3.59, 0.0], [-5.077, 2.393, 0.0], [-3.384, 3.59, 0.0], [1.692, 2.393, 0.0], [-6.769, 8.376, 0.0], [-1.692, 2.393, 0.0], [0.0, 3.59, 0.0], [-6.769, 4.786, 1.692], [-5.077, 5.983, 1.692], [-3.384, 4.786, 1.692], [-1.692, 5.983, 1.692], [0.0, 0.0, 1.692], [-8.461, 5.983, 1.692], [0.0, 4.786, 1.692], [-1.692, 1.197, 1.692], [-5.077, 7.18, 3.384], [-6.769, 3.59, 3.384], [-5.077, 2.393, 3.384], [-3.384, 3.59, 3.384], [-8.461, 7.18, 3.384], [-6.769, 8.376, 3.384], [-1.692, 2.393, 3.384], [0.0, 3.59, 3.384], [-6.779, 4.762, 5.079], [-5.092, 5.967, 5.064], [-3.38, 4.807, 5.076], [-1.67, 5.985, 5.075], [-0.016, 0.019, 5.061], [-8.458, 5.963, 5.038], [0.02, 4.783, 5.095], [-1.702, 1.214, 5.06], [-1.673, 2.446, 6.703], [1.678, 2.385, 6.67], [-6.784, 3.525, 6.765], [-5.047, 2.399, 6.752], [-5.117, 7.143, 6.746], [-6.788, 8.374, 6.746], [-3.372, 3.65, 6.788], [0.028, 3.618, 6.842], [-8.519, 5.944, 8.333], [-1.675, 1.411, 8.45], [3.343, 4.757, 8.466], [-5.206, 6.034, 8.52], [-6.795, 4.507, 8.555], [-1.623, 6.138, 8.551], [-3.337, 4.798, 8.55], [1.525, 3.68, 9.224], [-1.592, 3.859, 10.089], [-6.984, 3.547, 9.999], [-4.824, 3.67, 10.186], [-5.74, 8.144, 10.281], [0.074, 1.472, 10.3], [0.185, 6.289, 10.371], [-3.45, 6.178, 10.382], [-7.099, 5.711, 10.389], [0.399, 4.267, 12.144], [-6.982, 3.452, 12.234], [-7.575, 7.541, 12.263], [-3.246, 3.935, 12.351], [-1.582, 6.274, 12.354], [-5.316, 5.792, 12.346], [-1.318, 2.104, 12.419], [-9.128, 5.099, 12.421], [-5.148, 3.664, 14.344], [-7.231, 5.441, 14.313], [0.71, 2.382, 14.264], [-1.42, 4.176, 14.388], [-3.461, 6.08, 14.301], [-5.568, 7.858, 14.27], [2.366, 4.746, 14.297], [-3.12, 1.78, 14.352], [-1.594, 6.331, 16.355], [-3.7, 8.141, 16.371], [-9.212, 5.085, 16.343], [-1.177, 2.074, 16.325], [-3.299, 3.926, 16.352], [-5.38, 5.764, 16.37], [-7.498, 7.492, 16.347], [0.516, 4.467, 16.328], [-5.157, 3.688, 18.384], [-7.318, 5.419, 18.438], [0.667, 2.353, 18.39], [-1.38, 4.194, 18.283], [-3.432, 6.064, 18.378], [-5.585, 7.819, 18.498], [2.391, 4.74, 18.36], [-3.079, 1.815, 18.364]]}}, {"contact_face": "(110)", "contact_strains_percent": [4.3, 2.0], "area_angstrom2": 48.6, "formula": "Al16As35B32Ti23", "electron_barrier_eV": 1.04, "hole_barrier_eV": 0.72, "interface_energy_J_per_m2": 0.85, "rough_electron_barriers_at_the_semiconductors_upper_and_lower_faces_from_the_field_in_its_middle_eV": [1.1, 0.98], "depth_of_the_deepest_atom_whose_bonding_differs_from_the_bulks_angstrom": 3.4, "k_mesh": [4, 4, 1], "largest_force_eV_per_angstrom": 0.047, "relaxation_settled": true, "thickest_mixed_layer_angstrom": 2.3, "contact_atoms": 39, "contact_atoms_over_3.6_angstrom_from_the_semiconductors": 19, "structure_from_the_learned_potential": {"lattice_angstrom": [[3.384, 4.786, 0.0], [-6.769, 4.786, 0.0], [-1.122, -2.033, 32.795]], "species": ["Ti", "Ti", "Ti", "Ti", "Al", "Al", "Al", "Al", "Ti", "Ti", "Ti", "Ti", "B", "As", "As", "Ti", "B", "As", "B", "As", "As", "B", "B", "As", "B", "As", "B", "As", "B", "As", "B", "As", "B", "As", "B", "As", "B", "As", "B", "As", "B", "As", "B", "As", "B", "As", "B", "As", "B", "As", "B", "As", "B", "As", "B", "As", "B", "As", "B", "As", "B", "As", "B", "As", "B", "As", "B", "B", "As", "As", "As", "B", "B", "As", "B", "As", "Ti", "Ti", "Ti", "As", "As", "As", "B", "Ti", "Ti", "Ti", "Al", "Al", "Al", "Al", "Ti", "Ti", "Ti", "Ti", "Al", "Al", "Al", "Al", "Ti", "Ti", "Ti", "Ti", "Al", "Al", "Al", "Al"], "cartesian_positions_angstrom": [[2.993, 4.338, -12.261], [-0.406, 6.746, -12.264], [1.305, 1.946, -12.227], [-2.102, 4.337, -12.2], [-1.281, 1.891, -10.991], [-2.958, 6.72, -11.003], [0.438, 4.338, -10.883], [-4.594, 4.424, -10.678], [-0.565, 6.671, -9.523], [-3.716, 8.99, -9.433], [1.147, 2.096, -9.362], [-1.953, 4.053, -9.307], [0.397, 4.559, -8.683], [-2.842, 6.339, -8.481], [-1.617, 1.389, -8.459], [-4.819, 4.915, -7.848], [-5.107, 7.127, -6.856], [0.067, 3.637, -6.812], [-1.804, 7.203, -6.774], [-3.47, 8.455, -6.723], [-3.304, 3.436, -6.734], [-1.584, 2.383, -6.687], [-3.389, 4.766, -5.086], [-1.705, 5.972, -5.113], [-0.015, 0.026, -5.027], [-5.085, 5.978, -5.099], [0.015, 4.823, -5.084], [-1.669, 1.198, -5.025], [-1.692, 7.18, -3.384], [-3.384, 3.59, -3.384], [-5.077, 7.18, -3.384], [-3.384, 8.376, -3.384], [-1.692, 2.393, -3.384], [0.0, 3.59, -3.384], [-3.384, 4.786, -1.692], [-1.692, 5.983, -1.692], [-6.769, 4.786, -1.692], [-5.077, 5.983, -1.692], [0.0, 4.786, -1.692], [-1.692, 1.197, -1.692], [-1.692, 7.18, 0.0], [-3.384, 3.59, 0.0], [1.692, 2.393, 0.0], [-3.384, 8.376, 0.0], [-1.692, 2.393, 0.0], [0.0, 3.59, 0.0], [-3.384, 4.786, 1.692], [-1.692, 5.983, 1.692], [0.0, 0.0, 1.692], [-5.077, 5.983, 1.692], [0.0, 4.786, 1.692], [1.692, 5.983, 1.692], [-1.692, 7.18, 3.384], [-3.384, 3.59, 3.384], [-5.077, 7.18, 3.384], [-3.384, 8.376, 3.384], [-1.692, 2.393, 3.384], [0.0, 3.59, 3.384], [-3.396, 4.806, 5.05], [-1.694, 5.978, 5.049], [0.008, 0.013, 5.08], [-5.077, 5.996, 5.085], [-0.004, 4.786, 5.085], [-1.696, 1.188, 5.076], [-1.696, 7.179, 6.725], [-3.377, 3.596, 6.739], [1.68, 2.393, 6.778], [-1.676, 2.385, 6.773], [0.004, 3.572, 6.794], [-3.403, 8.395, 6.795], [-1.683, 5.956, 8.418], [-3.395, 4.849, 8.425], [-0.028, 4.732, 8.488], [1.644, 5.991, 8.51], [0.027, 0.07, 8.494], [-5.078, 6.183, 8.594], [-1.634, 8.33, 9.098], [-1.793, 3.568, 9.714], [-0.264, 0.6, 10.761], [0.558, 4.457, 10.879], [-4.064, 4.682, 11.204], [-2.461, 7.169, 11.219], [-0.59, 2.711, 11.445], [-3.092, 2.305, 12.052], [-4.954, 7.088, 12.15], [-1.611, 4.725, 12.322], [-0.644, 2.304, 13.576], [1.026, 4.701, 13.62], [-2.377, 7.112, 13.747], [-4.068, 4.71, 13.751], [-3.19, 2.302, 14.93], [-6.604, 4.725, 14.931], [-4.915, 7.115, 14.997], [-1.515, 4.713, 15.057], [1.039, 4.724, 16.378], [-2.36, 7.128, 16.425], [-0.671, 2.307, 16.378], [-4.069, 4.706, 16.414], [-1.507, 4.714, 17.789], [-4.906, 7.112, 17.781], [-3.203, 2.317, 17.767], [-6.595, 4.714, 17.768], [1.031, 4.722, 19.132], [-2.358, 7.119, 19.191], [-0.683, 2.306, 19.156], [-4.062, 4.701, 19.125]]}, "structure_relaxed_in_r2scan": {"lattice_angstrom": [[3.384, 4.786, 0.0], [-6.769, 4.786, 0.0], [-1.017, -2.102, 32.847]], "species": ["Ti", "Ti", "Ti", "Ti", "Al", "Al", "Al", "Al", "Ti", "Ti", "Ti", "Ti", "B", "As", "As", "Ti", "B", "As", "B", "As", "As", "B", "B", "As", "B", "As", "B", "As", "B", "As", "B", "As", "B", "As", "B", "As", "B", "As", "B", "As", "B", "As", "B", "As", "B", "As", "B", "As", "B", "As", "B", "As", "B", "As", "B", "As", "B", "As", "B", "As", "B", "As", "B", "As", "B", "As", "B", "B", "As", "As", "As", "B", "B", "As", "B", "As", "Ti", "Ti", "Ti", "As", "As", "As", "B", "Ti", "Ti", "Ti", "Al", "Al", "Al", "Al", "Ti", "Ti", "Ti", "Ti", "Al", "Al", "Al", "Al", "Ti", "Ti", "Ti", "Ti", "Al", "Al", "Al", "Al"], "cartesian_positions_angstrom": [[2.983, 4.336, -12.278], [-0.37, 6.706, -12.288], [1.336, 1.916, -12.258], [-2.086, 4.327, -12.215], [-1.235, 1.907, -11.019], [-2.952, 6.722, -11.037], [0.457, 4.297, -10.894], [-4.578, 4.399, -10.724], [-0.535, 6.662, -9.58], [-3.696, 9.016, -9.461], [1.217, 2.085, -9.381], [-1.962, 4.091, -9.369], [0.434, 4.536, -8.698], [-2.804, 6.352, -8.524], [-1.615, 1.401, -8.472], [-4.79, 4.923, -7.896], [-5.106, 7.116, -6.833], [0.068, 3.618, -6.806], [-1.806, 7.193, -6.775], [-3.473, 8.447, -6.716], [-3.306, 3.435, -6.746], [-1.589, 2.383, -6.686], [-3.393, 4.752, -5.085], [-1.711, 5.969, -5.105], [-0.011, 0.018, -5.021], [-5.085, 5.975, -5.081], [0.011, 4.814, -5.091], [-1.668, 1.197, -5.03], [-1.692, 7.18, -3.384], [-3.384, 3.59, -3.384], [-5.077, 7.18, -3.384], [-3.384, 8.376, -3.384], [-1.692, 2.393, -3.384], [0.0, 3.59, -3.384], [-3.384, 4.786, -1.692], [-1.692, 5.983, -1.692], [-6.769, 4.786, -1.692], [-5.077, 5.983, -1.692], [0.0, 4.786, -1.692], [-1.692, 1.197, -1.692], [-1.692, 7.18, 0.0], [-3.384, 3.59, 0.0], [1.692, 2.393, 0.0], [-3.384, 8.376, 0.0], [-1.692, 2.393, 0.0], [0.0, 3.59, 0.0], [-3.384, 4.786, 1.692], [-1.692, 5.983, 1.692], [0.0, 0.0, 1.692], [-5.077, 5.983, 1.692], [0.0, 4.786, 1.692], [1.692, 5.983, 1.692], [-1.692, 7.18, 3.384], [-3.384, 3.59, 3.384], [-5.077, 7.18, 3.384], [-3.384, 8.376, 3.384], [-1.692, 2.393, 3.384], [0.0, 3.59, 3.384], [-3.402, 4.803, 5.053], [-1.705, 5.988, 5.068], [-0.016, 0.004, 5.076], [-5.096, 5.993, 5.087], [-0.017, 4.79, 5.076], [-1.707, 1.198, 5.067], [-1.718, 7.189, 6.736], [-3.411, 3.626, 6.748], [1.669, 2.403, 6.782], [-1.718, 2.406, 6.735], [-0.032, 3.595, 6.79], [-3.41, 8.39, 6.786], [-1.754, 6.125, 8.541], [-3.42, 4.821, 8.461], [-0.085, 4.82, 8.484], [1.635, 5.986, 8.432], [0.014, 0.008, 8.473], [-5.121, 6.155, 8.614], [-1.652, 8.527, 9.692], [-1.658, 3.619, 9.701], [-0.544, 0.68, 10.678], [0.54, 4.464, 10.896], [-3.41, 4.809, 11.27], [-2.799, 8.471, 12.005], [-0.613, 2.671, 11.538], [-2.884, 2.258, 12.13], [-4.995, 7.051, 12.15], [-1.331, 4.576, 12.575], [-0.566, 2.174, 13.683], [1.14, 4.615, 13.74], [-2.202, 6.878, 13.791], [-3.884, 4.611, 13.764], [-3.1, 2.19, 14.979], [-6.453, 4.548, 14.83], [-4.841, 6.99, 15.027], [-1.378, 4.569, 15.217], [1.181, 4.612, 16.438], [-2.264, 7.018, 16.454], [-0.561, 2.153, 16.445], [-3.974, 4.594, 16.44], [-1.41, 4.602, 17.861], [-4.796, 6.996, 17.824], [-3.109, 2.216, 17.808], [-6.466, 4.586, 17.78], [1.159, 4.624, 19.158], [-2.25, 7.021, 19.235], [-0.569, 2.181, 19.188], [-3.961, 4.602, 19.157]]}}], "notes_on_the_results": {"notes": ["in cell 4 the two interfaces together are rich in the semiconductor's anions, as the search could choose among a face's endings and add atoms; a real contact with fewer to draw on could have another barrier", "in 3 of its 4 cells the two crystals have mixed, so the interface isn't abrupt: the barrier there is that of the mixed layer found, and not of the contact's own crystal and face, and the interface energy includes the heat of that reaction, as far as this thin cell and short search let it go", "the search could add or remove atoms at the chemical potentials given, as if from a reservoir, and the interface energy includes what that gained; had the two crystals been their only source, with pure elements left over, the same cells would give 1.23 J/m², or less if those elements reacted in turn"]}, "run_times": ["structure search with the learned potential PET-MAD, 4 runs (106 to 160 atoms): 455 to 905 s each on 16 vCPUs (AMD EPYC, Intel Xeon).", "r²SCAN relaxation in our DFT code, 4 runs (106 to 160 atoms): 65 to 474 s each on 16 vCPUs (AMD EPYC, Intel Xeon).", "r²SCAN single point in our DFT code (152 atoms): 886 s on 16 vCPUs (Intel Xeon).", "r²SCAN single point in our DFT code, 3 runs (106 to 160 atoms): 69 to 178 s each on 16 vCPUs (AMD EPYC)."]}